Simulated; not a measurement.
{"formula": "YPtAl4Ge2", "space_group": "R-3m", "property": "electric field gradients and quadrupole couplings", "method": {"name": "r²SCAN", "program": "dft", "known_error": "These runs use's own PAW data, which differ from the ground state's."}, "notes": ["The gradients are for atoms at rest. Vzz is the tensor's principal value of largest size. A coupling is the size of eQVzz/h, for the isotope's tabulated quadrupole moment Q (Stone, IAEA, INDC(NDS)-0833, 2021). A site's number counts its element's sites in the structure's order.", "Spin–orbit coupling is left out, which can move the gradients at and beside Pt. In our tests it moved some heavy elements' by next to nothing, and Bi's in Bi₂Se₃ by over half.", "We haven't compared a gradient at Pt with measurement, so the known error doesn't cover it."], "caution": "Some of these results are doubtful; see the notes after them.", "values": {"sites": {"Y": {"Vzz_1e21_V_per_m2": 1.05, "asymmetry": 0.0}, "Pt": {"Vzz_1e21_V_per_m2": -2.58, "asymmetry": 0.0, "Vzz_axis": "along c (towards a neighbouring Al)"}, "Al1": {"Vzz_1e21_V_per_m2": 2.9, "asymmetry": 0.0, "isotope": "27Al", "quadrupole_coupling_size_MHz": 10.3, "highest_NQR_line_MHz": 3.08}, "Al2": {"Vzz_1e21_V_per_m2": -2.46, "asymmetry": 0.0, "isotope": "27Al", "quadrupole_coupling_size_MHz": 8.73, "highest_NQR_line_MHz": 2.62}, "Ge": {"Vzz_1e21_V_per_m2": -2.29, "asymmetry": 0.0, "isotope": "73Ge", "quadrupole_coupling_size_MHz": 10.9, "highest_NQR_line_MHz": 1.81}}}, "structure": {"cell": {"a": 4.154, "c": 31.251}, "sites": [["Y", "3a", 0, 0, 0], ["Pt", "3b", 0, 0, 0.5], ["Al", "6c", 0, 0, 0.1914], ["Al", "6c", 0, 0, 0.4195], ["Ge", "6c", 0, 0, 0.2777]], "relaxed_in": "r²SCAN", "starting_structure": "a guess, made by putting other elements into another crystal's structure, and relaxing or resizing it with learned potentials"}, "ground_state": {"method": "r²SCAN", "program": "dft", "energy_above_hull_meV_per_atom": 0, "magnetic_order": "none"}, "notes_on_the_results": {"notes": ["At Pt, a coarser mesh of k-points changes the gradient by 19%.", "By Löwdin's projections in the DFT code, Pt's d orbitals hold 9.02 electrons, and dxy + dx²−y² − (dxz + dyz)/2 − dz² is +0.03, with z along the axis of Vzz. These counts move charge from anions to cations, so they compare only between sites with like neighbours, and to about 0.03 electron. A positive imbalance makes Vzz more positive, but uneven p orbitals, which aren't counted, often outweigh it.", "The gradient at Pt is what is left of large parts that cancel.", "At Y, Al1, Al2 and Ge, a coarser mesh of k-points may change the gradient by up to a quarter, or by 0.04 × 10²¹ V/m² where it is small."]}, "run_times": {"this_property": ["r²SCAN single point with electric field gradients (8 atoms, 2,646 k-points): 1.8 min on 4 vCPUs (Intel Xeon).", "r²SCAN single point with electric field gradients on a coarser k-mesh as a check (8 atoms, 1,250 k-points): 34 s on 4 vCPUs (Intel Xeon).", "r²SCAN single point (8 atoms, 722 k-points): 18 s on 4 vCPUs (AMD EPYC).", "Together these used 11 vCPU-minutes."]}}